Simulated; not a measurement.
{"formula": "Cs2YAcS4", "space_group": "P2/m", "property": "band gap", "method": {"name": "HSE06, without phonons or spin–orbit coupling, but for the values that name the coupling", "program": "dft", "known_error": "In our tests on 150 semiconductors to which it gave 1 to 4 eV, HSE06 missed the measured gap by 0.3 eV on average, and was up to about 1 eV too narrow in ionic ones."}, "notes": ["The change that spin–orbit coupling makes to the gap is from HSE06 made self-consistent with it.", "In our tests on 16 gaps under 4 eV, HSE06 with the coupling was 0.2 eV narrower than measured on average, and it can be 1 eV narrower in an ionic crystal."], "values": {"band_gap_eV": 3.24, "gap_type": "direct", "valence_top_at": "Γ", "conduction_bottom_at": "Γ", "least_direct_gap_eV": 3.24, "band_gap_with_spin_orbit_eV": 3.17, "least_direct_gap_with_spin_orbit_eV": 3.17}, "structure": {"cell": {"a": 7.393, "b": 4.256, "c": 8.409, "beta": 106.87}, "sites": [["Cs", "1a", 0, 0, 0], ["Cs", "1e", 0.5, 0.5, 0], ["Y", "1f", 0, 0.5, 0.5], ["Ac", "1g", 0.5, 0, 0.5], ["S", "2m", 0.2118, 0, 0.685], ["S", "2n", 0.2502, 0.5, 0.3085]], "relaxed_in": "r²SCAN+rVV10", "starting_structure": "a calculated one from the Alexandria database"}, "ground_state": {"method": "r²SCAN+rVV10", "program": "dft", "energy_above_hull_meV_per_atom": 27, "band_gap_eV": 2.63, "band_gap_with_spin_orbit_eV": 2.54, "magnetic_order": "none"}, "run_times": {"this_property": ["HSE06 single point with band energies, 2 runs (8 atoms): 9 s (18 k-points, bands at 1 k-point) and 25 s (48 k-points, bands at 5 k-points) on 16 vCPUs (Intel Xeon).", "HSE06+SOC single point with band energies (8 atoms, 18 k-points, bands at 1 k-point): 3.1 min on 32 vCPUs (Intel Xeon).", "Together these used 1.8 vCPU-hours."]}}